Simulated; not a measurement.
{"formula": "RbIrF6", "space_group": "R-3m", "property": "magnetic ordering temperature, exchange couplings and magnons", "method": {"name": "r²SCAN fit to collinear orders' energies, with a classical Monte Carlo", "program": "The DFT code and UppASD 6.0.2", "known_error": "On insulators in our tests, it came within a quarter of the measured ordering temperature for 8 of 17, and was mostly too high."}, "notes": ["The couplings are from the energies of collinear orders, with the relaxed crystal held. 16 runs were made, in cells of up to 32 atoms. The k-meshes have 40 to 80 points.", "The magnons are from linear spin-wave theory without anisotropy.", "The Curie–Weiss temperature is much rougher than an ordering temperature, and can have the wrong sign where couplings compete.", "A coupling's neighbours are the number of such pairs that an atom of its first site has, on average.", "With the same couplings, quantum spins S would have mean-field and Curie–Weiss temperatures (S + 1)/S times as large as these classical ones.", "The values leave out spin–orbit coupling.", "The remaining notes are on the crystal's structure and ground state.", "The magnetic orders were compared without spin–orbit coupling, which is strong on Ir, and can change which is lowest.", "r²SCAN can choose the wrong magnetic order, or give one to a crystal that really has none."], "caution": "The crystal's structure or ground state is in some doubt; see the notes after the results.", "values": {"neel_temperature_K": 7.2, "mean_field_temperature_K": 10, "curie_weiss_temperature_K": -10, "model_keeps_the_order": true, "magnon_bandwidth_meV": 2.6, "fastest_magnon_speed_km_per_s": 1.2, "slowest_magnon_speed_km_per_s": 1.0, "mean_spins_with_what_they_induce_μB": {"Ir": 2.0}, "chief_couplings": [{"pair": "Ir–Ir", "distance_Å": 5.13, "neighbours": 6, "spins": "opposed", "J_meV": -0.44}, {"pair": "Ir–Ir", "distance_Å": 7.76, "neighbours": 6, "spins": "parallel", "J_meV": -0.01}]}, "structure": {"cell": {"a": 7.763, "c": 7.515}, "sites": [["Rb", "3a", 0, 0, 0], ["Ir", "3b", 0, 0, 0.5], ["F", "18h", 0.1149, 0.8851, 0.6448]], "relaxed_in": "r²SCAN", "starting_structure": "a calculated one, made by putting other elements into a structure from the Materials Project or the Crystallography Open Database and relaxing it with the learned potential PET-OMat"}, "ground_state": {"method": "r²SCAN", "program": "dft", "energy_above_hull_meV_per_atom": 0, "magnetic_order": "antiferromagnetic"}, "notes_on_the_results": {"notes": ["They are fitted to E = −Σ J e·e over pairs of unit vectors, so a positive J favours parallel spins. There are 5 couplings, out to 9.3 Å, which take in those of longer bonds. Of the couplings, 3 are too small to tell from none, and taken as none. The fit misses the energies by 0.01 meV per spin, where those energies span 2.7 meV per spin.", "All of one atom's couplings add up to: Ir +2.59 meV. In such a sum each counts as positive where it favours this order. In the model, parallel spins lie 2.6 meV per spin above this order, with the structure held.", "In the model this order is stable against every small turn, so no spiral, canting or other order lies lower.", "The remaining notes are on the crystal's structure and ground state.", "Without a U, the gap in r²SCAN of a compound with moments on an open d shell can be several times too narrow.", "By the formula's charges, its Ir has four 5d electrons, and in an octahedron spin–orbit coupling usually leaves such an ion with no moment (J = 0). So the real crystal may well have no moments on Ir, and no order of them. In our tests K₂OsBr₆ and Ba₂YIrO₆ kept their moments even with the coupling, though both are really non-magnetic (Warzanowski et al., doi:10.1103/PhysRevB.108.125120, 2023; and Hammerath et al., arXiv:1707.06027, 2017)."]}, "run_times": {"this_property": ["r²SCAN single point, 2 runs (16 atoms, 80 k-points, spin-polarised): 10 to 11 s each on 4 vCPUs.", "r²SCAN single point, 14 runs (spin-polarised): from 7 s (16 atoms, 75 k-points) to 19 s (32 atoms, 40 k-points) on 16 vCPUs (Intel Xeon), summing to 2.9 min.", "UppASD, classical Heisenberg Monte Carlo temperature scan with the model's ground state and spin waves (2 spins and 12 couplings per cell, supercells of some thousands of spins): 16 s on 16 vCPUs (AMD EPYC).", "Together these used 52 vCPU-minutes."]}}